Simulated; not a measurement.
{"formula": "Sc2GeSe4", "space_group": "Fd-3m", "property": "point defect", "of": {"defect": "interstitial H"}, "method": {"name": "HSE06 supercell at one k-point, with the atoms held where r²SCAN+rVV10 left them after a search in PBEsol, and corrected for its size", "program": "VASP 6.6.1, with our DFT code for the band gap and the permittivities, our DFT code for the step to the valence-band top, and pydefect 0.10.1 for the correction", "known_error": "Hydrogen's levels were 0.09 eV from measured ones on average in eight semiconductors. Any check of this hybrid's levels against measurement, here or in the notes, used r²SCAN's step from the supercell's highest filled level to the valence-band top. None was repeated with the hybrid's own step, which is used here. That step is calculated in our DFT code, and is taken to be the same in VASP."}, "notes": ["Charges from +1 to −1 were calculated, in a supercell of 56 atoms whose images lie 11.3 Å apart. There, at one mean-value k-point, away from Γ, VASP relaxed ten defect structures with PBEsol, and then, with r²SCAN+rVV10, the best at each charge that the defect held. A relaxation stops, often at its first step in the second functional, once it is predicted to gain under 4 meV more in the first or 8 meV in the second, and that gain is counted. One that runs out of steps may have up to 50 meV left. The size correction (after Kumagai and Oba) uses a static permittivity of 21.", "Only its likeliest places were calculated, so a lower one may have been missed. Only the nearest neighbours are listed, so longer bonds may be left out."], "caution": "The crystal's structure or ground state is in some doubt; see the notes after the results.", "structure": {"origin_choice": 2, "cell": {"a": 11.253}, "sites": [["Sc", "16c", 0, 0, 0], ["Ge", "8b", 0.375, 0.375, 0.375], ["Se", "32e", 0.2402, 0.2402, 0.2402]], "relaxed_in": "r²SCAN+rVV10", "starting_structure": "a calculated one from the Open Quantum Materials Database"}, "values": {"host_band_gap_eV": 1.25, "stable_charges": [1, -1], "transition_levels": [{"charges": "+1/-1", "above_valence_band_eV": 0.22, "below_conduction_band_eV": 1.03}]}, "ground_state": {"method": "r²SCAN+rVV10", "program": "our DFT code", "energy_above_hull_meV_per_atom": 88, "magnetic_order": "none"}, "notes_on_the_results": {"notes": ["VASP then ran HSE06 on three of the defect's structures and on the perfect cell, with the atoms held. Those are the states that were stable in r²SCAN or might become so, and the hybrid hasn't tested any other charge. The valence-band top is the perfect cell's highest level, moved by HSE06's own step from its k-point to the true top, and the gap of 1.2 eV is HSE06's by our DFT code. The step from the perfect cell's highest filled level to the valence-band top is 0.24 eV, by two HSE06 runs in our DFT code on r²SCAN+rVV10's structures: the perfect supercell at its one k-point, and the crystal's own cell on a k-mesh. Having only one k-point shifts that level, usually downwards through the exact exchange, and counting the step from it cancels that error.", "As the Fermi level rises through the gap, the defect's charge goes from +1 to −1. (+1/−1) lies 0.22 eV above the valence-band top and 1.03 eV below the conduction-band bottom. It takes more than one electron at once (negative U), and there the charge 0 lies 0.20 eV higher by a hydrogen-like estimate.", "Counting from the valence-band top, the study from r²SCAN+rVV10's energies, in the same gap, has (+1/−1) at 0.09 eV.", "At a charge of +1, it has 1 Ge at 1.58 Å. At a charge of −1, it has 2 Ge at 1.76 to 1.80 Å.", "The remaining notes are on the crystal's structure and ground state.", "Another structure of this formula, one built by analogy in space group Pnma, lies 16 meV per atom below the crystal.", "At its size, the gap in r²SCAN+rVV10 is typically 20 to 40% too narrow, by our tests, and can be under half the real one."]}, "run_times": {"this_property": ["Our DFT code, r²SCAN single point, 2 runs (14 atoms): 8 s (3×3×3 k-mesh) and 10 s (5×5×5 k-mesh) on 4 vCPUs (AMD EPYC).", "Our DFT code, r²SCAN single point with band energies, 3 runs (14 atoms, 4×4×4 k-mesh): from 12 s (bands at 15 k-points) to 16 s (bands at 33 k-points) on 4 vCPUs (AMD EPYC), summing to 42 s.", "Our DFT code, HSE06 single point with band energies (14 atoms, 4×4×4 k-mesh, bands at 2 k-points): 1.9 min on 16 vCPUs (AMD EPYC).", "Our DFT code, r²SCAN single point with band energies (14 atoms, 4×4×4 k-mesh, bands at 4 k-points): 9 s on 4 vCPUs (AMD EPYC).", "Our DFT code, r²SCAN DFPT Γ-point phonons, permittivity and Born charges with their ground state (14 atoms, 4×4×4 k-mesh, 6×6×6 k-mesh for the density and further k-points of its own for the field's response): 73 s on 16 vCPUs (AMD EPYC).", "pydefect, finite-size charge corrections, 12 runs: 2 to 3 s each on 4 vCPUs, summing to 26 s.", "Our DFT code, HSE06 single point of the perfect supercell for the step to the valence-band top (56 atoms, 1 k-point): 53 s on 16 vCPUs (Intel Xeon).", "Our DFT code, HSE06 single point with band edges for the step to the valence-band top (14 atoms, 80 k-points): 3.1 min on 16 vCPUs (Intel Xeon).", "Its runs, timed or not, include those on the perfect crystal, and the semilocal search for the defect's structures."]}}